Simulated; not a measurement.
{"formula": "Cs5OsO6", "space_group": "C2/m", "property": "electric field gradients and quadrupole couplings", "method": {"name": "r²SCAN", "program": "dft", "known_error": "These runs use the DFT code's usual PAW data, as the ground state did."}, "notes": ["The gradients are for atoms at rest. Vzz is the tensor's principal value of largest size. A coupling is the size of eQVzz/h, for the isotope's tabulated quadrupole moment Q (Stone, IAEA, INDC(NDS)-0833, 2021). A site's number counts its element's sites in the structure's order.", "Spin–orbit coupling is left out, which can move the gradients at and beside Os. In our tests it moved some heavy elements' by next to nothing, and Bi's in Bi₂Se₃ by over half.", "We haven't compared a gradient at Os with measurement, so the known error doesn't cover it.", "The gradients are those of the magnetic state, whose order, uneven filling of the orbitals or slight distortion can give a site a gradient or an asymmetry that the structure's symmetry forbids. Where it makes a site's atoms differ, the largest is given. An NQR line leaves out the hyperfine field of that order, which would split it.", "The gradient at Os depends on how its open d shell is filled, which spin–orbit coupling, left out here, can change. In our tests on four salts of Fe with nearly degenerate d orbitals, the splittings were mostly 1.6 to 3 times too large.", "The remaining notes are on the crystal's structure and ground state.", "The ground state's two gaps alone don't show whether spin–orbit coupling has inverted the bands.", "The magnetic orders were compared without spin–orbit coupling, which is strong on Os, and can change which is lowest.", "r²SCAN can choose the wrong magnetic order, or give one to a crystal that really has none."], "caution": "Some of these results are doubtful; see the notes after them.", "structure": {"cell": {"a": 6.956, "b": 12.065, "c": 6.699, "beta": 110.47}, "sites": [["Cs", "2a", 0, 0, 0], ["Cs", "4g", 0, 0.3374, 0], ["Cs", "4h", 0, 0.1676, 0.5], ["Os", "2d", 0, 0.5, 0.5], ["O", "4i", 0.3351, 0, 0.6805], ["O", "8j", 0.1701, 0.3885, 0.6734]], "relaxed_in": "r²SCAN", "starting_structure": "a calculated one, made by putting other elements into a structure from the Materials Project or the Crystallography Open Database and relaxing it with the learned potential PET-OMat"}, "values": {"sites": {"Cs1": {"Vzz_1e21_V_per_m2": -28.2, "asymmetry": 0.27, "isotope": "133Cs", "quadrupole_coupling_size_MHz": 2.34, "highest_NQR_line_MHz": 0.498}, "Cs2": {"Vzz_1e21_V_per_m2": -17.0, "asymmetry": 0.48, "isotope": "133Cs", "quadrupole_coupling_size_MHz": 1.41, "highest_NQR_line_MHz": 0.294}, "Cs3": {"Vzz_1e21_V_per_m2": 19.7, "asymmetry": 0.01, "isotope": "133Cs", "quadrupole_coupling_size_MHz": 1.64, "highest_NQR_line_MHz": 0.35}, "Os": {"Vzz_1e21_V_per_m2": 29.4, "asymmetry": 0.51, "Vzz_axis": "along b", "isotope": "189Os", "quadrupole_coupling_size_MHz": 611, "highest_NQR_line_MHz": 318}, "O1": {"Vzz_1e21_V_per_m2": -5.76, "asymmetry": 0.93, "isotope": "17O", "quadrupole_coupling_size_MHz": 3.57, "highest_NQR_line_MHz": 0.954}, "O2": {"Vzz_1e21_V_per_m2": 3.87, "asymmetry": 0.68, "isotope": "17O", "quadrupole_coupling_size_MHz": 2.39, "highest_NQR_line_MHz": 0.667}}}, "ground_state": {"method": "r²SCAN", "program": "dft", "energy_above_hull_meV_per_atom": 2, "magnetic_order": "antiferromagnetic"}, "notes_on_the_results": {"notes": ["By Löwdin's projections in the DFT code, Os's d orbitals hold 5.48 electrons, and dxy + dx²−y² − (dxz + dyz)/2 − dz² is +0.37, with z along the axis of Vzz. These counts move charge from anions to cations, so they compare only between sites with like neighbours, and to about 0.03 electron. A positive imbalance makes Vzz more positive, but uneven p orbitals, which aren't counted, often outweigh it.", "Where the asymmetry is near 1, Vzz's sign and axis say little.", "The remaining notes are on the crystal's structure and ground state.", "Without a U, the gap in r²SCAN of a compound with moments on an open d shell can be several times too narrow."]}, "run_times": {"this_property": ["r²SCAN single point with electric field gradients (24 atoms, 168 k-points, spin-polarised): 1.9 min on 16 vCPUs (Intel Xeon).", "r²SCAN single point (24 atoms, 168 k-points, spin-polarised): 2.6 min on 16 vCPUs (Intel Xeon).", "Together these used 72 vCPU-minutes."]}}